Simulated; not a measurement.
{"formula": "Sc5Ge2Te2", "space_group": "Cmce", "property": "barrier to an atom's migration", "of": {"atom": "Sc", "mechanism": "vacancy", "path": "the easiest"}, "method": {"name": "r²SCAN in a supercell, on paths from nudged elastic bands in the learned potential PET-OMat", "program": "The DFT code, with UPET 0.3.1 and ASE 3.30 for the paths", "known_error": ""}, "notes": ["The barrier is the least energy, above the lowest form of one isolated vacancy, at which the hops that were found join into an endless path. The energy to make the vacancy, its binding to other defects, and zero-point motion are left out.", "The supercell has 72 atoms and repeats every 10.5 Å, with the crystal's lattice held. The vacancy is neutral, since the crystal is a metal.", "The potential's own figures and the size corrections come from structures that the learned potential PET-OMat relaxed and DFT didn't. The potential was trained on PBE.", "Each energy has its own size correction, for the strain between the defect and its periodic copies, which the potential finds in a cell of 288 atoms.", "For such a defect a potential can be much farther from DFT than for a simple ion in a salt. PET-OMat takes no spins as input, and learned mostly from parallel ones.", "An element's sites are numbered in the order in which the structure lists them.", "The search follows a limited number of forms and hops, and can miss a lower path.", "Fixed settings of the search for hops, unless a run says otherwise: BFGS relaxes the defect's forms to 0.015 eV/Å or for 150 steps, whichever comes first. Each hop is first relaxed halfway along, in up to 5 of the roomiest ways past the atoms in between. Only hops that may bear on a barrier, and a few more, get a band, by one of those ways. Another way gets one only if its middle lies below that band's top, so a lower way can be missed. A band starts with 5 to 9 images between its ends, and has springs of 1 eV/Å² and the improved tangent. FIRE moves it to 0.3 eV/Å or for 25 steps, and then, with its top image climbing and looser limits for the others, to 0.04 eV/Å or for 80 steps. A band that passes a resting place is split there. A top image that hasn't settled is then moved on its own, by BFGS. A hop is given up if its ends relax to other places, if over 0.12 eV/Å is left on its top image, or if an atom jumps over 2.2 Å between images. In a larger cell BFGS relaxes each form and saddle to 0.01 eV/Å or for 110 steps, with a saddle kept from moving along its unstable mode, or along its band if none is found. It counts as lost there if its fastest atom's distance to one of its 4 nearest neighbours changes by over 0.3 Å. Any band still running 120 minutes into the search is stopped, and so is any relaxation at 180 minutes.", "Fixed settings of the denser bands in PET-OMat: up to 12 hops that still have no saddle, and may decide the easiest path or the barrier that was asked for, get such bands from two starts, and keep the lower. Those have 7 to 35 images between their ends, whatever number the run has set, and springs of 5 eV/Å². FIRE moves them whole for up to 250 steps, and only then do their top images climb, by BFGS. They are given up 220 minutes into the search, and in this potential the search's other two limits on time are 180 minutes longer than usual.", "Fixed settings of DFT's correction of a hop: it takes up to 10 quasi-Newton steps, which start from the potential's force constants and move no atom over 0.2 Å. They end once the next is predicted to change the energy by under 0.02 eV, or 0.06 after the last that is allowed, and that change is added. A saddle whose first forces reach 0.15 eV/Å (rms) is also tested by a step off it, if any step is left.", "The values leave out spin–orbit coupling."], "caution": "The crystal's structure or ground state is in some doubt; see the notes after the results.", "structure": {"cell": {"a": 14.33, "b": 7.437, "c": 7.418}, "sites": [["Sc", "4a", 0, 0, 0], ["Sc", "16g", 0.123, 0.1594, 0.3377], ["Ge", "8f", 0, 0.1407, 0.6386], ["Te", "8d", 0.2052, 0, 0]], "relaxed_in": "r²SCAN", "starting_structure": "a calculated one from the Alexandria database"}, "values": {"barrier_eV": 1.7, "path_crosses_the_crystal": "along c", "hops_calculated_in_DFT": [{"between": "Sc2 and Sc2", "length_Å": 3.38, "direction": "along ⟨011⟩", "saddle_above_the_lowest_form_eV": 1.36}, {"between": "Sc1 and Sc2", "length_Å": 3.28, "saddle_above_the_lowest_form_eV": 1.7}, {"between": "Sc1 and Sc2", "length_Å": 3.31, "saddle_above_the_lowest_form_eV": 1.77}, {"between": "Sc2 and Sc2", "length_Å": 3.86, "direction": "in the ac plane", "saddle_above_the_lowest_form_eV": 1.86}], "energy_above_the_lowest_form_eV": {"Sc1": 0.0, "Sc2": 0.14}, "neighbours_of_the_moving_atom": {"at_the_limiting_saddle": "2 Ge at 2.57 Å and 1 Te at 2.75 Å", "nearest_other_atom_there": "Sc at 2.99 Å", "nearest_Ge_there_had_they_not_moved": "2.24 to 2.30 Å", "nearest_Ge_when_it_is_on_its_lattice_site": "3 at 2.74 to 2.85 Å"}, "size_correction_in_the_barrier_eV": 0.0, "by_the_learned_potential_alone": {"barrier_eV": 1.67, "energies_along_the_limiting_hop_without_size_correction_eV": [0.0, 0.34, 1.13, 1.67, 1.33, 0.57, 0.12], "limiting_hop_bows_by_Å": 0.0}}, "ground_state": {"method": "r²SCAN", "program": "dft", "energy_above_hull_meV_per_atom": 30, "magnetic_order": "ferromagnetic", "kind_of_order_is_decided_in_this_method": false}, "notes_on_the_results": {"notes": ["As the potential relaxes it, without DFT, the vacancy is lowest at Sc1. It is 0.12 eV higher at Sc2.", "For the lowest vacancy and the other form, DFT's energy is that of a structure which the potential relaxed and DFT didn't, since DFT's forces on it were already small.", "The supercell's net moment is 13.5 μB with the vacancy at rest, and 14.7 at the saddle, where the moving Sc has 0.3. Each was started from one pattern of spins, and other states of the spins or orbitals, which weren't searched, could shift the barrier.", "On the potential's vacancy and saddle, r²SCAN found forces of 0.05 eV/Å (rms). Relaxing the saddle in r²SCAN moved atoms by up to 0.05 Å. That took 1 step for the saddle.", "Of 16 candidate hops, the potential has a finished band for 6. The search dropped 1 of the 16 beforehand, for lying over about 5 eV halfway or for sliding to another resting place. With no correction for the cell's size, it has the limiting hop's top at 1.67 eV. The lowest hops that this calculation left to the potential are one from Sc2 to Sc2, of 3.94 Å in the bc plane, with its top at 2.41 eV; one from Sc2 to Sc2, of 3.95 Å in the bc plane, at 2.45 eV. Those with no finished band include one from Sc2 to Sc2, of 3.53 Å along a, whose roughly relaxed middle lies at 2.66 eV.", "By the potential alone, on structures that it relaxed and with its size corrections, joining hops into one network in the ac plane takes 0.02 eV more than its own easiest path.", "Joining hops into one network in all three directions takes 1.86 eV, by a calculation that rests partly on structures which only the potential relaxed.", "In the supercell the potential has 1.67 eV for the saddle that limits its own easiest path, and on the same structures, with no atom moved, a second potential, MACE-MPA-0, has 1.68 eV.", "The remaining notes are on the crystal's structure and ground state.", "The magnetic order is undecided, since the lowest states are too close to rank with confidence. DFT often gives a metal weak moments that the real one lacks, so this one's may not be real."]}, "run_times": {"this_property": ["The learned potential PET-OMat, relaxations and nudged elastic bands for a vacancy's hops, then single points of the smaller cell in MACE-MPA-0 (71 atoms, at least 6 paths, minima and saddles relaxed again with 287 atoms): 2.7 min on 16 vCPUs (AMD EPYC).", "The learned potential PET-OMat, finite-difference Hessian to precondition DFT's steps, 6 runs (71 atoms): 38 to 48 s each on 4 vCPUs (AMD EPYC), summing to 4.2 min.", "r²SCAN single point, 10 runs (71 atoms, 32 k-points, spin-polarised): 3.7 to 14 min each on 16 vCPUs, summing to 75 min.", "Together these used 21 vCPU-hours."]}}